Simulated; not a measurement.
{"formula": "Ag2Cr2O7", "space_group": "P-1", "property": "spin–orbit splittings at the band edges", "method": {"name": "r²SCAN with spin–orbit coupling", "program": "dft", "known_error": "In our tests on 11 semiconductors with no atom heavier than tellurium, r²SCAN's split-off energies were typically 5% under the measured ones (in Carrier and Wei, arXiv:cond-mat/0403409), while its gaps are usually too narrow, and its spin splittings have had only one test against measurement (Sakano et al., arXiv:1205.3005)."}, "notes": ["The bands, and so the gap, were made self-consistent with spin–orbit coupling, with no atom moved.", "The crystal has an inversion, which with time reversal keeps every level twofold, so no band's spins are split.", "Coordinates of k are in the reciprocal axes of the conventional cell.", "The remaining notes are on the crystal's structure and ground state.", "A crystal with this formula and space group has been made, but this one began from another, predicted structure, and needn't have the same arrangement of atoms.", "The gap in r²SCAN is typically 20 to 30% too narrow, by our tests."], "caution": "The crystal's structure or ground state is in some doubt; see the notes after the results.", "structure": {"cell": {"a": 6.792, "b": 6.983, "c": 7.045, "alpha": 66.88, "beta": 81.02, "gamma": 81.09}, "sites": [["Ag", "2i", 0.0636, 0.2349, 0.2458], ["Ag", "2i", 0.3572, 0.4064, 0.7275], ["Cr", "2i", 0.1323, 0.729, 0.2454], ["Cr", "2i", 0.406, 0.8735, 0.8157], ["O", "2i", -0.0172, 0.6178, 0.167], ["O", "2i", 0.0124, 0.8548, 0.3854], ["O", "2i", 0.2523, 0.9105, 0.0273], ["O", "2i", 0.2826, 0.7449, 0.7323], ["O", "2i", 0.3039, 0.5548, 0.3689], ["O", "2i", 0.4403, 0.1051, 0.6521], ["O", "2i", 0.3843, 0.2617, 0.0973]], "relaxed_in": "r²SCAN", "starting_structure": "a calculated one from the Alexandria database"}, "values": {"r²SCAN_gap_without_the_coupling_eV": 1.51, "r²SCAN_gap_with_the_coupling_eV": 1.49, "valence_top_at": "near k = (0, 0.58, 0.33)", "conduction_bottom_at": "near k = (−0.21, 0.25, 0.42)", "valence_spin_splitting_meV": 0, "valence_spin_splitting_coefficient_α_eV_Å": 0, "conduction_spin_splitting_meV": 0, "conduction_spin_splitting_coefficient_α_eV_Å": 0}, "ground_state": {"method": "r²SCAN", "program": "dft", "energy_above_hull_meV_per_atom": 0, "magnetic_order": "none"}, "notes_on_the_results": {"notes": ["Without the coupling, neither edge is a threefold level that lies clear of the other bands, so no split-off energy is given.", "The remaining notes are on the crystal's structure and ground state.", "The crystal's relaxation moved far from the starting structure."]}, "run_times": {"this_property": ["r²SCAN+SOC single point with band energies (22 atoms, 36 k-points, with a search for the band edges over many further k-points): 65 s on 16 vCPUs (Intel Xeon)."]}}